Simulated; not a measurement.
{"formula": "LaCo2B2", "space_group": "I4/mmm", "property": "surface energy and work function", "of": {"face": "(0 0 1)", "termination": "half a plane of La, with B at 1.74 Å beneath it as cut"}, "method": {"name": "r²SCAN on a slab", "program": "dft", "known_error": "In our r²SCAN tests, work functions were 0.2 eV too low on average and up to 0.7 (37 faces of 16 crystals), and five elements' mean surface energies within 21% of measurement; compounds' are untested."}, "notes": ["The slab has no spin, so any moment that Co would take up at the face is left out.", "The surface stress is rough: in our test on one face of a metal, it went from 0.8 to 1.9 N/m with the mesh and the thickness.", "The cut leaves half of one plane on each side, and a face that ends in a whole plane can have very different values.", "The cut breaks 31.2 La–B (3.07 Å), 31.2 La–Co (3.13 Å) and 15.6 La–La (3.58 Å) bonds per nm², besides 7.8 La–B (3.40 Å) contacts, for the two new faces together.", "The slab is bare and stoichiometric. A learned potential (PET-OMat) chose its cut and starting positions, from which r²SCAN relaxed it. A reconstruction may have been missed, and no other thickness was tried."], "caution": "Some of these results are doubtful; see the notes after them.", "structure": {"cell": {"a": 3.58, "c": 10.291}, "sites": [["La", "2a", 0, 0, 0], ["Co", "4d", 0, 0.5, 0.25], ["B", "4e", 0, 0, 0.3307]], "relaxed_in": "r²SCAN", "starting_structure": "a calculated one from the Materials Project", "slab": {"atoms": 30, "thickness_A": 15.4, "surface_cell": {"a": 5.06, "b": 5.06, "gamma": 90.0}}}, "values": {"surface_energy_J_per_m2": 1.59, "work_function_eV": 1.94, "tensile_surface_stress_averaged_over_directions_N_per_m": 1.7, "outer_atoms_move_out_from_slab_middle_A": {"La": -0.35}}, "ground_state": {"method": "r²SCAN", "program": "dft", "energy_above_hull_meV_per_atom": 0, "magnetic_order": "none"}, "notes_on_the_results": {"notes": ["Those differ slightly, which adds to the error of any difference between the runs, and can by itself fail a check.", "The remaining notes are on the crystal's structure and ground state.", "Learned potentials relaxed some other structures of this formula and put them higher, and DFT didn't calculate them, so one may still be lower."]}, "run_times": {"this_property": ["The learned potential PET-OMat, first guess at the structure, which DFT may not use (5 atoms): 10 s on 4 vCPUs (AMD EPYC).", "The learned potential PET-OMat, screening and relaxations of candidate slabs, 3 runs (at most 112 atoms): from 38 s (1 face) to 2.3 min (12 faces) on 16 vCPUs, summing to 3.6 min.", "r²SCAN relaxation in a fixed cell, 4 runs (cell with vacuum): from 38 s (30 atoms, 64 k-points, 5 steps) to 2.0 min (50 atoms, 42 k-points, 7 steps) on 16 vCPUs (AMD EPYC), summing to 4.5 min.", "r²SCAN single point (30 atoms, 121 k-points, cell with vacuum): 60 s on 16 vCPUs (AMD EPYC).", "r²SCAN single point, 5 runs: from 20 s (10 atoms, 1,573 k-points) to 1.9 min (50 atoms, 80 k-points, cell with vacuum) on 16 vCPUs (AMD EPYC), summing to 4.6 min.", "r²SCAN single point, 2 runs (5 atoms): 50 s (5,120 k-points) and 61 s (3,456 k-points) on 4 vCPUs (AMD EPYC).", "Together these used 3.8 vCPU-hours.", "These runs were for 4 cuts of its faces together."]}}